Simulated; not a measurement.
{"formula": "Sc2Mg3Ag4", "space_group": "P-3m1", "property": "optical response and colour of a metal", "method": {"name": "r²SCAN", "program": "dft", "known_error": "In our tests on 21 metals, its reflectance near 633 nm missed the measured one by 4 percentage points in the median, but by 19 to 28 in copper, TiN and AuAl₂, and in an earlier test by 38 in VN."}, "notes": ["The spectrum is that of independent particles, without local fields or spin–orbit coupling. The free electrons' damping isn't calculated, but taken as 0.1 eV. The transitions between bands are smeared by 0.1 eV, and their lifetimes, which would smooth peaks and dips, are left out.", "A reflectance is a flat surface's at normal incidence, and the colour is that of its mirror reflection in daylight. They and ε are means over polarisations. The film is free-standing and has that mean ε, and the sunlight is AM1.5G. The sphere is far smaller than the wavelength, and a value for a range is a mean over photon energy. The dip is the lowest clear local minimum from 390 to 750 nm, and its place is only rough.", "r²SCAN puts the filled d bands of Ag too high, so any transitions from them begin too low, in a true metal by some tenths of an eV.", "The lowest plasmon is taken as the first energy at which ε₁ rises through zero with an ε₂ under 2, or under 5 if that zero is sharp. The strongest peak of energy loss can lie far higher. Over 8 eV ε₁ often grazes zero, so the plasmon can be many eV wide, and another zero could have counted. Its energy hasn't been tested against measurement."], "structure": {"cell": {"a": 4.749, "c": 8.908}, "sites": [["Sc", "2d", "1/3", "2/3", 0.2134], ["Mg", "1a", 0, 0, 0], ["Mg", "2d", "1/3", "2/3", 0.5757], ["Ag", "2c", 0, 0, 0.342], ["Ag", "2d", "1/3", "2/3", 0.8935]], "relaxed_in": "r²SCAN", "starting_structure": "a calculated one from the Alexandria database"}, "values": {"unscreened_plasma_energy_of_free_electrons_eV": 4.33, "least_unscreened_plasma_energy_over_polarisations_eV": 4.16, "polarisation_of_plasmon_and_onset": "none, as they are those of the mean ε", "lowest_plasmon_eV": 10.9, "interband_onset_eV": null, "reflectance_percent": {"450 nm": 42, "550 nm": 50, "633 nm": 61, "650 nm": 62}, "permittivity_at_633_nm": {"ε1": -7.1, "ε2": 9.7}, "dip_in_reflectance": {"wavelength_nm": 440, "reflectance_percent": 42}, "interband_ε2": {"0.5 eV": 93, "0.75 eV": 49, "1 eV": 32, "1.25 eV": 19, "1.5 eV": 14, "2 eV": 9.2, "3 eV": 11, "5 eV": 7.3}, "plasmonic_quality_−ε1/ε2_at_633_nm": 0.73, "colour_CIELAB": {"L*": 77, "a*": 5, "b*": 9, "C*": 10}, "sunlight_absorbed_by_an_opaque_piece_percent": 35, "daylight_through_a_10_nm_film_percent": 42, "width_of_hyperbolic_range_eV": 0.0, "absorption_of_a_small_sphere_in_water_um2_per_um3": {"400 to 700 nm": 26, "700 to 1350 nm": 5.5}, "mean_interband_ε2_from_800_to_2500_nm": 36}, "ground_state": {"method": "r²SCAN", "program": "dft", "energy_above_hull_meV_per_atom": 30, "magnetic_order": "none"}, "notes_on_the_results": {"notes": ["The free electrons' plasma energy is 4.33 eV (4.4 across c and 4.2 along c). With the transitions between bands, the lowest plasmon lies at 10.90 eV, where the mean ε₁ rises through zero and ε₂, with the free electrons' part, is 0.81.", "Up to 8 eV, the mean ε₂ of the transitions between bands has a local peak of 8.0 at 4.8 eV. It is already over 1 at 0.3 eV, the lowest energy that is looked at, so no onset is given. A clear window, in which it stays under 1 just above the plasmon, is looked for only where the plasmon lies under 5 eV.", "At 633 nm, by axis, ε is −5.7 + 10i across c and −9.7 + 9.2i along c. Depending on the polarisation, it reflects 57% across c and 68% along c, a contrast of 11 points.", "The absorption of a small sphere of it in water has no strong, clear peak between 0.5 and 5 eV, but rises to 73 μm² per μm³ by 5 eV. The sphere's plasmon needs ε₁ near −3.5 and a small ε₂.", "From 2.78 eV to 2.93 eV, ε₁ is negative for one polarisation and positive for another. But to count as hyperbolic it has to be larger in size than ε₂ in both, and no such range is 0.05 eV wide. Within that stretch it comes nearest at 2.84 eV, where ε is 0.27 + 9.9i across c and −1.4 + 8.9i along c."]}, "run_times": {"this_property": ["r²SCAN single point with independent-particle optics (9 atoms, 405 k-points, 127 bands, k·p interpolation between the k-points): 76 s on 4 vCPUs (AMD EPYC)."]}}